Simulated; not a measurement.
{"formula": "K2PdSe10", "space_group": "Pbam", "property": "the band gap in LAK, TASK, mTASK or HLE17, semilocal stand-ins for a hybrid", "method": {"name": "a meta-GGA made for gaps, starting from the crystal as relaxed in r²SCAN+rVV10", "program": "VASP 6.6.1", "settings": {"functional": "mTASK"}, "run_in": "mTASK", "in_general": "Each meta-GGA is self-consistent on the ground state's structure and magnetic order, without spin–orbit coupling. Against measured gaps, our mean signed errors for s–p semiconductors and for insulators over 4.5 eV were: TASK +0.1 and −0.5 eV, mTASK +0.4 and +0.5, LAK −0.2 and −2.4, HLE17 −0.3 and −1.7, and r²SCAN −0.6 and −2.5. All were low for oxides with empty d shells, and TASK averaged −0.7 in oxides and fluorides. VASP gives the levels, and our own scripts find the band edges. Any check in GPAW calls Libxc through a wrapper of our own for LAK and HLE17, and makes some of its PAW files afresh."}, "values": {"band_gap_in_mTASK_in_eV": 1.49, "excess_of_the_least_direct_gap_over_the_band_gap_in_mTASK_in_eV": 0}, "structure": {"cell": {"a": 8.32, "b": 16.477, "c": 10.994}, "sites": [["K", "4g", 0.2234, 0.1222, 0], ["K", "4h", 0.2428, 0.387, 0.5], ["Pd", "4e", 0, 0, 0.2513], ["Se", "4g", 0.1443, 0.409, 0], ["Se", "4h", 0.1758, 0.1779, 0.5], ["Se", "8i", 0.0337, 0.8535, 0.2315], ["Se", "8i", 0.1539, 0.6516, 0.3318], ["Se", "8i", 0.2011, 0.3238, 0.1673], ["Se", "8i", 0.2085, 0.5167, 0.2701]], "relaxed_in": "r²SCAN+rVV10", "starting_structure": "a measured one from the Crystallography Open Database"}, "notes_on_the_results": {"notes": ["Band gap in mTASK, by VASP, on the structure that r²SCAN+rVV10 gave: 1.49 eV, direct, at Γ.", "Band gap in r²SCAN+rVV10 itself, by our DFT code in the ground state: 1.00 eV, direct, at Γ."]}, "run_times": {"this_calculation": ["VASP, mTASK ground state and band-edge search (52 atoms, 8 k-points): 35 min on 60 vCPUs (Intel Xeon)."]}}